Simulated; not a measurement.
{"formula": "Zr2TiFe4As4", "space_group": "Pm", "property": "Bader charges", "method": {"name": "r²SCAN, with Bader's analysis of the density", "program": "our DFT code", "known_error": "In our tests on over 100 crystals, our DFT code's and VASP's mean charges of an element differed by 0.01 e in the median, and by about 0.3 e at most, in perchlorates, where our DFT code's match a calculation with all the electrons."}, "notes": ["Sites are numbered by element in the order of the structure's list, and are given only where an element's atoms differ by 0.05 e or more.", "A Bader charge is not an oxidation state: in a salt it's usually smaller, and in an alloy it also counts how the atoms share the space.", "Our own script averages the atoms' charges, and gives any maximum of the density on a bond between two like atoms of a non-metal or metalloid to those atoms.", "Electrons between the atoms, as in an electride, count as an atom's unless the density has a maximum there.", "The remaining notes are on the crystal's structure and ground state.", "r²SCAN puts the magnetic metals Cr, Fe and Co too low in energy beside many of their compounds, so one that has been made can seem unstable, most of all where that element is among its competing phases.", "r²SCAN can give a metal moments that are too large, or that the real one lacks, and can choose the wrong order."], "structure": {"cell": {"a": 6.423, "b": 3.68, "c": 7.578, "beta": 90.5}, "sites": [["Zr", "1a", 0, 0, 0], ["Zr", "1b", 0.1036, 0.5, 0.3501], ["Ti", "1a", 0.5072, 0, 0.8492], ["Fe", "1a", 0.4271, 0, 0.2289], ["Fe", "1a", 0.944, 0, 0.6208], ["Fe", "1b", 0.179, 0.5, 0.7224], ["Fe", "1b", 0.6867, 0.5, 0.1234], ["As", "1a", 0.3349, 0, 0.5465], ["As", "1a", 0.7876, 0, 0.325], ["As", "1b", 0.3138, 0.5, 0.0297], ["As", "1b", 0.7861, 0.5, 0.791]], "relaxed_in": "r²SCAN", "starting_structure": "a calculated one from the Open Quantum Materials Database"}, "values": {"mean_charges_e": {"Zr": 1.49, "Ti": 1.38, "Fe": 0.14, "As": -1.23}, "charges_of_unlike_sites_e": {"Fe1": 0.16, "Fe2": 0.2, "Fe3": 0.11, "Fe4": 0.1, "As1": -1.02, "As2": -1.13, "As3": -1.51, "As4": -1.26}, "mean_basin_volumes_Å3": {"Zr": 14.1, "Ti": 10.7, "Fe": 13.1, "As": 22.0}}, "ground_state": {"method": "r²SCAN", "program": "our DFT code", "energy_above_hull_meV_per_atom": 82, "magnetic_order": "antiferromagnetic"}, "run_times": {"this_property": ["Our DFT code, r²SCAN single point with Bader charges (22 atoms, 256 k-points, spin-polarised): 3.7 min on 16 vCPUs (AMD EPYC)."]}}